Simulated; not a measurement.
{"formula": "Co2MnAl", "space_group": "Fm-3m", "property": "core-level shift in X-ray photoemission", "of": {"line": "Co 2p", "reference": "CoTe₂, in space group 164"}, "method": {"name": "r²SCAN without spin–orbit coupling, with a core electron lifted to the Fermi level on one atom in a supercell of 32 atoms, and the valence electrons relaxed (ΔSCF). Our own script subtracts the reference crystal's result", "program": "VASP 6.6.1", "known_error": "Our only tests on magnets were ten lines of Fe, Co, Ni, NiO, Co₃Sn₂S₂, CuBi₂O₄ and VN (to which r²SCAN gives moments), of which divalent Cu's lay 1.5 eV below the measured one, and the others from 0.7 below to 0.4 above, while in ionic oxides without moments most lines were about 1 eV too high."}, "notes": ["A positive shift is a higher binding energy than the reference's. The initial-state part is from the level's depth in the ground state, and the screening part is positive where the hole is screened less well than in the reference. Satellites, vibrations and surfaces are left out.", "The level's depth is from the crystal's own cell, and the screening part from two runs of the supercell with the same settings, with the hole and without. There the hole's atom is a species of its own, and the others may have softer PAW files.", "The reference was calculated at its structure as relaxed in r²SCAN+rVV10.", "The remaining notes are on the crystal's structure and ground state.", "r²SCAN puts the magnetic metals Cr, Fe and Co too low in energy beside many of their compounds, so one that has been made can seem unstable, most of all where that element is among its competing phases.", "r²SCAN can give a metal moments that are too large, or that the real one lacks, and can choose the wrong order."], "caution": "Some of these results are doubtful; see the notes after them.", "values": {"binding_energy_from_the_fermi_level_eV": 777.88, "binding_energy_shift_eV": -0.18, "initial_state_part_eV": -0.13, "screening_part_eV": -0.05, "counted_from": "the Fermi level", "reference_counted_from": "the Fermi level"}, "structure": {"cell": {"a": 5.661}, "sites": [["Co", "8c", 0.25, 0.25, 0.25], ["Mn", "4a", 0, 0, 0], ["Al", "4b", 0.5, 0.5, 0.5]], "relaxed_in": "r²SCAN", "starting_structure": "a calculated one from the Materials Project"}, "ground_state": {"method": "r²SCAN", "program": "our DFT code", "energy_above_hull_meV_per_atom": 7, "magnetic_order": "ferromagnetic"}, "notes_on_the_results": {"notes": ["The spins were started in the crystal's ferromagnetic order. The reference, CoTe₂, is calculated with no moments allowed, so any shift includes what the moments themselves do. The calculated moment on Co, if it is real, would split the line into a multiplet. That is left out, since the level is averaged over both spins, so a spectrum's tallest peak may lie elsewhere. The hole changes its atom's valence moment from 0.9 to 0.5 μB. A real line then has satellites, and this is the energy of its best screened part."]}, "run_times": {"this_property": ["VASP, r²SCAN ground state with its core levels, 2 runs: 89 s (4 atoms, 17×17×17 k-mesh, spin-polarised) and 1.9 min (3 atoms, 3,600 k-points) on 16 vCPUs (AMD EPYC).", "VASP, r²SCAN ΔSCF core-level binding energy from a ground state and a core-hole run, 2 runs: 6.8 min (32 atoms, 4×4×4 k-mesh, spin-polarised) and 18 min (54 atoms, 25 k-points) on 16 vCPUs (AMD EPYC).", "Together these used 7.6 vCPU-hours.", "Its runs, timed or not, include those on its reference."]}}